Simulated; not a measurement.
{"formula": "SbSiSe3", "space_group": "R-3", "property": "shifts of the vibrations at Γ with pressure", "method": {"name": "harmonic modes at Γ, from force constants by displacements in r²SCAN+rVV10, in cells with 2% less and more volume, with the shape and atoms relaxed", "program": "The DFT code, with our own scripts for the modes and their slopes", "known_error": "In our tests on 14 insulators without moments, half of 62 measured slopes, all under 10 cm⁻¹ per GPa, were met within 0.4, and nine in ten within 1.1."}, "notes": ["A Grüneisen parameter is −d ln ν/d ln V, and a slope is that times the frequency over the bulk modulus, both at zero pressure and 0 K.", "Under 50 cm⁻¹ neither a Grüneisen parameter nor a slope counts as a value, since a small error in the forces can change them much.", "In our tests, two codes' Grüneisen parameters differed by up to 0.15 for lines above 170 cm⁻¹, and mostly by up to 0.4 for those from 90 to 150, and none under 90 was compared. For a line near 90 cm⁻¹ that pressure softens fast, they were −5.9 and −4.4.", "Polar modes are taken at their transverse frequencies.", "The values leave out spin–orbit coupling.", "The remaining notes are on the crystal's structure and ground state.", "Without spin–orbit coupling, a narrow gap in r²SCAN+rVV10 of a compound of Sb, Te, Hg or Tl can be too wide as well as too narrow."], "structure": {"cell": {"a": 6.701, "c": 20.375}, "sites": [["Sb", "6c", 0, 0, 0.1663], ["Si", "6c", 0, 0, 0.4439], ["Se", "18f", 0.0004, 0.3259, 0.5902]], "relaxed_in": "r²SCAN+rVV10", "starting_structure": "a guess, made by putting other elements into a known structure and scaling its cell"}, "values": {"highest_mode_slope_cm-1_per_GPa": 2.4, "highest_mode_gruneisen_parameter": 0.11, "least_gruneisen_parameter_of_modes_from_50_cm-1": 0.1, "modes": [{"frequency_cm-1": 36, "symmetry": "Ag", "allowed_in": "Raman", "gruneisen_parameter": null, "slope_cm-1_per_GPa": null, "kinetic_energy_and_motion": "Sb 99%; stretches Sb–Se"}, {"frequency_cm-1": 57, "symmetry": "Ag", "allowed_in": "Raman", "gruneisen_parameter": 4.5, "slope_cm-1_per_GPa": 10.5, "kinetic_energy_and_motion": "Se 99%; turns Si₂Se₆ groups"}, {"frequency_cm-1": 92, "symmetry": "Eu", "allowed_in": "infrared", "gruneisen_parameter": 1.3, "slope_cm-1_per_GPa": 5.0, "kinetic_energy_and_motion": "Se 63%, Sb 36%; stretches Sb–Se"}, {"frequency_cm-1": 93, "symmetry": "Eg", "allowed_in": "Raman", "gruneisen_parameter": 0.5, "slope_cm-1_per_GPa": 1.9, "kinetic_energy_and_motion": "Se 78%, Sb 22%; bends Si₂Se₆ groups"}, {"frequency_cm-1": 105, "symmetry": "Eu", "allowed_in": "infrared", "gruneisen_parameter": 0.2, "slope_cm-1_per_GPa": 1.1, "kinetic_energy_and_motion": "Se 61%, Sb 31%"}, {"frequency_cm-1": 107, "symmetry": "Eg", "allowed_in": "Raman", "gruneisen_parameter": 0.6, "slope_cm-1_per_GPa": 2.8, "kinetic_energy_and_motion": "Se 79%"}, {"frequency_cm-1": 112, "symmetry": "Au", "allowed_in": "infrared", "gruneisen_parameter": 0.1, "slope_cm-1_per_GPa": 0.3, "kinetic_energy_and_motion": "Se 35%, Si 33%, Sb 32%"}, {"frequency_cm-1": 120, "symmetry": "Au", "allowed_in": "infrared", "gruneisen_parameter": 0.5, "slope_cm-1_per_GPa": 2.2, "kinetic_energy_and_motion": "Se 99%; bends Si₂Se₆ groups"}, {"frequency_cm-1": 130, "symmetry": "Eg", "allowed_in": "Raman", "gruneisen_parameter": 1.0, "slope_cm-1_per_GPa": 5.3, "kinetic_energy_and_motion": "Sb 64%, Se 35%; stretches Sb–Se"}, {"frequency_cm-1": 141, "symmetry": "Eu", "allowed_in": "infrared", "gruneisen_parameter": 0.4, "slope_cm-1_per_GPa": 2.3, "kinetic_energy_and_motion": "Se 97%; bends Si₂Se₆ groups"}, {"frequency_cm-1": 143, "symmetry": "Eg", "allowed_in": "Raman", "gruneisen_parameter": 0.2, "slope_cm-1_per_GPa": 1.4, "kinetic_energy_and_motion": "Se 93%; bends Si₂Se₆ groups"}, {"frequency_cm-1": 149, "symmetry": "Ag", "allowed_in": "Raman", "gruneisen_parameter": 0.8, "slope_cm-1_per_GPa": 4.7, "kinetic_energy_and_motion": "Se 99%; bends Si₂Se₆ groups"}, {"frequency_cm-1": 191, "symmetry": "Au", "allowed_in": "infrared", "gruneisen_parameter": 0.37, "slope_cm-1_per_GPa": 2.8, "kinetic_energy_and_motion": "Se 69%, Sb 31%; stretches Sb–Se"}, {"frequency_cm-1": 200, "symmetry": "Ag", "allowed_in": "Raman", "gruneisen_parameter": 0.23, "slope_cm-1_per_GPa": 1.9, "kinetic_energy_and_motion": "Se 98%; stretches Si–Se symmetrically"}, {"frequency_cm-1": 285, "symmetry": "Au", "allowed_in": "infrared", "gruneisen_parameter": 0.17, "slope_cm-1_per_GPa": 2.0, "kinetic_energy_and_motion": "Si 59%, Se 36%; stretches Si–Se symmetrically"}, {"frequency_cm-1": 390, "symmetry": "Eg", "allowed_in": "Raman", "gruneisen_parameter": 0.2, "slope_cm-1_per_GPa": 3.2, "kinetic_energy_and_motion": "Si 84%, Se 15%; stretches Si–Se antisymmetrically"}, {"frequency_cm-1": 403, "symmetry": "Eu", "allowed_in": "infrared", "gruneisen_parameter": 0.19, "slope_cm-1_per_GPa": 3.1, "kinetic_energy_and_motion": "Si 82%, Se 17%; stretches Si–Se antisymmetrically"}, {"frequency_cm-1": 542, "symmetry": "Ag", "allowed_in": "Raman", "gruneisen_parameter": 0.11, "slope_cm-1_per_GPa": 2.4, "kinetic_energy_and_motion": "Si 98%; stretches Si–Si"}], "bulk_modulus_GPa": 25, "percent_change_of_axes_for_1_percent_of_volume": {"a": 0.14, "c": 0.72}}, "ground_state": {"method": "r²SCAN+rVV10", "program": "dft", "energy_above_hull_meV_per_atom": 24, "magnetic_order": "none"}, "notes_on_the_results": {"notes": ["A separate calculation of its harmonic spectrum, by frozen waves, found no imaginary mode at its own wavevectors."]}, "run_times": {"this_property": ["r²SCAN+rVV10 relaxation in a fixed cell, 7 runs (10 atoms, 196 k-points): from 6 s (1 step) to 15 s (5 steps) on 16 vCPUs (AMD EPYC), summing to 64 s.", "r²SCAN+rVV10 finite-difference Γ-point phonons with their ground state, 4 runs (10 atoms): from 99 s (196 k-points) to 5.3 min (675 k-points) on 16 vCPUs (AMD EPYC), summing to 17 min.", "Together these used 4.9 vCPU-hours."]}}